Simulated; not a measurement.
{"formula": "Sr2Zn3Al4Sn", "space_group": "P-4m2", "property": "Mössbauer parameters", "of": {"nucleus": "119Sn"}, "method": {"name": "r²SCAN", "program": "dft", "known_error": "In our tests its isomer shifts missed 27 measured ones by 0.12 mm/s on average, and its splittings were typically a quarter off, and too large for tin(II)."}, "notes": ["The parameters are for atoms at rest. Velocities are for the γ ray of 23.87 keV. The splitting has the sign of eQVzz, for the excited level's tabulated quadrupole moment Q of −132 mb (Stone, IAEA, INDC(NDS)-0833, 2021).", "The isomer shift is against CaSnO₃ or SnO₂, from the density at the nucleus by a straight line that is fitted to the measured shifts of 27 sites. How well it ranks similar crystals hasn't been tested.", "Spin–orbit coupling is left out, which can move the gradients at and beside Sn. In our tests it moved some heavy elements' by next to nothing, and Bi's in Bi₂Se₃ by over half."], "structure": {"cell": {"a": 4.349, "c": 11.427}, "sites": [["Sr", "2g", 0, 0.5, 0.2583], ["Zn", "1a", 0, 0, 0], ["Zn", "2g", 0, 0.5, 0.6308], ["Al", "1c", 0.5, 0.5, 0.5], ["Al", "1d", 0, 0, 0.5], ["Al", "2g", 0, 0.5, 0.8533], ["Sn", "1b", 0.5, 0.5, 0]], "relaxed_in": "r²SCAN", "starting_structure": "a calculated one from the Alexandria database"}, "values": {"sites": {"Sn": {"isomer_shift_mm_per_s": 1.88, "quadrupole_splitting_mm_per_s": 0.86, "Vzz_1e21_V_per_m2": -10.4, "asymmetry": 0, "Vzz_axis": "along c"}}}, "ground_state": {"method": "r²SCAN", "program": "dft", "energy_above_hull_meV_per_atom": 55, "magnetic_order": "none"}, "notes_on_the_results": {"notes": ["By Löwdin's projections, Sn's valence shell holds 1.25 s and 2.94 p electrons, of which the p orbital along the axis of Vzz holds 1.00 electrons, and the two across it 0.97 each on average. These counts move charge from anions to cations, so they compare only between sites with like neighbours, and to about 0.03 electron. In our tests an imbalance of under 0.2 electron followed the gradient poorly. In a few test crystals an s electron was worth about +3.6 mm/s of shift, and a p electron −0.4."]}, "run_times": {"this_property": ["r²SCAN single point with electric field gradients (10 atoms, 1,960 k-points): 20 s on 16 vCPUs (AMD EPYC).", "r²SCAN single point with electric field gradients (10 atoms, 864 k-points): 42 s on 4 vCPUs (AMD EPYC).", "r²SCAN single point (10 atoms, 384 k-points): 28 s on 4 vCPUs (AMD EPYC).", "Together these used 10 vCPU-minutes."]}}